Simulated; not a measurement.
{"formula": "TiPtGe", "space_group": "F-43m", "property": "point defect", "of": {"defect": "Ti vacancy"}, "method": {"name": "HSE06 supercell at one k-point, with the atoms held where r²SCAN left them after a search in PBEsol, and corrected for its size, with a higher spin's energy counted from its closed shell's by a second code", "program": "VASP 6.6.1, with our DFT code for the band gap and the permittivities, our DFT code for the energy of a higher spin against its closed shell, and pydefect 0.10.1 for the correction", "known_error": "This sort of defect wasn't checked systematically, but donors' levels deeper than 0.1 eV were 0.3 eV from measured ones on average, and anion vacancies' 0.5 eV. None of those checks against measurement had a state whose energy was counted from its closed shell's by a second code, as one is here."}, "notes": ["This method has missed carriers that trap themselves on low-spin Co in its oxides, so it may miss one on Pt here, and a level near a band edge may in truth be deeper.", "The remaining notes are on the crystal's structure and ground state.", "In an intermetallic compound, boride, carbide or silicide of a transition metal, the gap in r²SCAN can be too wide as well as too narrow.", "With spin–orbit coupling a gap in r²SCAN is usually too narrow, so it needn't be nearer the real one than the gap without."], "structure": {"cell": {"a": 5.948}, "sites": [["Ti", "4a", 0, 0, 0], ["Pt", "4c", 0.25, 0.25, 0.25], ["Ge", "4b", 0.5, 0.5, 0.5]], "relaxed_in": "r²SCAN", "starting_structure": "a calculated one from the Materials Project"}, "values": {"host_band_gap_eV": 1.63, "stable_charges": [2, 1, 0, -1, -2, -3, -4], "transition_levels": [{"charges": "+2/+1", "above_valence_band_eV": 0.33, "below_conduction_band_eV": 1.3}, {"charges": "+1/0", "above_valence_band_eV": 0.43, "below_conduction_band_eV": 1.19}, {"charges": "0/-1", "above_valence_band_eV": 0.55, "below_conduction_band_eV": 1.08}, {"charges": "-1/-2", "above_valence_band_eV": 0.59, "below_conduction_band_eV": 1.04}, {"charges": "-2/-3", "above_valence_band_eV": 0.72, "below_conduction_band_eV": 0.91}, {"charges": "-3/-4", "above_valence_band_eV": 0.79, "below_conduction_band_eV": 0.83}]}, "ground_state": {"method": "r²SCAN", "program": "our DFT code", "energy_above_hull_meV_per_atom": 0, "magnetic_order": "none"}, "notes_on_the_results": {"notes": ["Charges from +2 to −4 were calculated, in a supercell of 48 atoms whose images lie 10.3 Å apart. There, at one mean-value k-point, away from Γ, VASP relaxed 17 defect structures with PBEsol, and then, with r²SCAN, the best at each charge that the defect held. A relaxation stops, often at its first step in the second functional, once it is predicted to gain under 4 meV more in the first or 8 meV in the second, and that gain is counted. One that runs out of steps may have up to 50 meV left. The size correction (after Kumagai and Oba) uses a static permittivity of 22.", "VASP then ran HSE06 on seven of the defect's structures and on the perfect cell, with the atoms held. Those are the states that were stable in r²SCAN or might become so, and the hybrid hasn't tested any other charge. The valence-band top is the perfect cell's highest level, moved by r²SCAN's step from its k-point to the true top, and the gap of 1.6 eV is HSE06's by our DFT code. These values leave out spin–orbit coupling, which narrows the ground state's gap by 0.13 eV.", "As the Fermi level rises through the gap, the defect's charge goes from +2 to +1, then 0, then −1, then −2, then −3, then −4. (+2/+1) lies 0.33 eV above the valence-band top and 1.30 eV below the conduction-band bottom. (+1/0) lies 0.43 eV above the valence-band top and 1.19 eV below the conduction-band bottom. (0/−1) lies 0.55 eV above the valence-band top and 1.08 eV below the conduction-band bottom. (−1/−2) lies 0.59 eV above the valence-band top and 1.04 eV below the conduction-band bottom. (−2/−3) lies 0.72 eV above the valence-band top and 0.91 eV below the conduction-band bottom. (−3/−4) lies 0.79 eV above the valence-band top and 0.83 eV below the conduction-band bottom.", "Counting from the valence-band top, the study from r²SCAN's energies, in the same gap, has (+2/+1) at 0.26 eV; (+1/0) at 0.40 eV; (0/−1) at 0.52 eV; (−1/−2) at 0.59 eV; (−2/−3) at 0.73 eV; (−3/−4) at 0.82 eV. Not all of that study's levels are settled.", "At a charge of 0, with two unpaired electrons, its 4 nearest Pt (at first 2.58 Å away) move about 0.05 Å inwards, and its 6 nearest Ge (at first 2.97 Å away) move by under 0.05 Å on average. At a charge of −1, with one unpaired electron and 60% of the atoms' spin on two Pt and five Ti, its 4 nearest Pt (at first 2.58 Å away) move by under 0.05 Å on average, and its 6 nearest Ge (at first 2.97 Å away) move about 0.05 Å inwards. At a charge of +1, with one unpaired electron and 44% of the atoms' spin on two Pt and two Ti, its 4 nearest Pt (at first 2.58 Å away) move about 0.05 Å inwards, and its 6 nearest Ge (at first 2.97 Å away) move about 0.05 Å outwards. At a charge of −2, with two unpaired electrons, its 4 nearest Pt (at first 2.58 Å away) move about 0.05 Å outwards, and its 6 nearest Ge (at first 2.97 Å away) move about 0.05 Å inwards. At a charge of +2, its 4 nearest Pt (at first 2.58 Å away) move about 0.1 Å inwards, and its 6 nearest Ge (at first 2.97 Å away) move about 0.05 Å outwards.", "Where a closed shell's last filled and first empty orbitals lay close in energy and were at least partly localised, our DFT code relaxed it in r²SCAN both without spin and as a triplet. For the charge of 0, where they lay 0.14 eV apart, the triplet was then relaxed in VASP too, and there it lies 0.02 eV lower than the closed shell, and so takes its place. So the spin at 0 is unsure in r²SCAN. Our DFT code then ran HSE06 on both spins, each held at its own structure in r²SCAN. The higher spin's energy is VASP's for the closed shell plus our DFT code's difference, and its atoms' spins are our DFT code's, by Hirshfeld's partition. In HSE06 the triplet at 0 is 0.03 eV lower than the closed shell, and takes its place. That is too near for HSE06 to settle the spin. At the closed shell's structure instead, the triplet lies 0.04 eV higher than the closed shell. No state with opposed spins and no net moment was sought.", "Each charge's spin was chosen in PBEsol, unless a triplet was run as above, and at a k-point that splits degenerate levels, so a higher one may be the true one.", "The charges +1, 0, −1, −2 and −3 are stable by 0.07 eV at most, which is within this method's error, so they may not all be stable."]}, "run_times": {"this_property": ["Our DFT code, r²SCAN single point (3 atoms, 6×6×6 k-mesh): 4 s on 4 vCPUs (AMD EPYC).", "Our DFT code, HSE06 single point with band energies (3 atoms, 7×7×7 k-mesh, bands at 3 k-points): 24 s on 16 vCPUs (AMD EPYC).", "Our DFT code, r²SCAN single point with band energies (3 atoms, 7×7×7 k-mesh, bands at 4 k-points): 6 s on 4 vCPUs (AMD EPYC).", "Our DFT code, r²SCAN DFPT Γ-point phonons, permittivity and Born charges with their ground state (3 atoms, 7×7×7 k-mesh, further k-points of its own for the field's response): 13 s on 4 vCPUs (AMD EPYC).", "pydefect, finite-size charge corrections, 26 runs: 2 to 3 s each on 4 vCPUs, summing to 54 s.", "Our DFT code, r²SCAN relaxation of a supercell's atoms, to compare its spins, 2 runs (47 atoms, 1 k-point): 43 s (1 step) and 6.0 min (spin-polarised, 3 steps) on 4 vCPUs (Intel Xeon).", "Our DFT code, HSE06 single point of a supercell, to compare its spins, 3 runs (47 atoms, 1 k-point): from 85 s to 4.0 min (spin-polarised) on 4 vCPUs (Intel Xeon), summing to 8.4 min.", "Its runs, timed or not, include those on the perfect crystal, and the semilocal search for the defect's structures."]}}